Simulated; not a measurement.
{"formula": "AgAu(CN)4", "space_group": "P2/c", "property": "band gap under pressure", "method": {"name": "r²SCAN, from cells of slightly less and more volume with the shape and atoms relaxed, at 0 K", "program": "dft", "known_error": "In our tests of r²SCAN on nine mostly stiff crystals without moments, the gap's dE/d ln V was on average 1.0 eV from the measured one and its dE/dP 7 meV per GPa, though a soft crystal's error per GPa can be many times that."}, "notes": ["The slopes leave out spin–orbit coupling, which can change them.", "The remaining notes are on the crystal's structure and ground state.", "The gap in r²SCAN is typically 20 to 30% too narrow, by our tests."], "caution": "Some of these results are doubtful; see the notes after them.", "values": {"gap_slope_with_pressure_meV_per_GPa": -96.7, "gap_slope_with_log_volume_eV": 1.18, "least_direct_gap_slope_with_log_volume_eV": 1.0, "hydrostatic_bulk_modulus_GPa": 12.2}, "structure": {"cell": {"a": 6.072, "b": 5.245, "c": 13.075, "beta": 109.3}, "sites": [["Ag", "2e", 0, 0.2645, 0.25], ["Au", "2b", 0.5, 0.5, 0], ["C", "4g", 0.3043, 0.4578, 0.095], ["C", "4g", 0.3368, 0.2043, 0.9109], ["N", "4g", 0.1916, 0.4282, 0.1498], ["N", "4g", 0.2477, 0.0266, 0.8628]], "relaxed_in": "r²SCAN", "starting_structure": "a calculated one from the Materials Cloud three-dimensional crystals database, as copied in the data set Massive Atomic Diversity"}, "ground_state": {"method": "r²SCAN", "program": "dft", "energy_above_hull_meV_per_atom": 586, "band_gap_eV": 2.91, "band_gap_with_spin_orbit_eV": 2.84, "magnetic_order": "none"}, "notes_on_the_results": {"notes": ["With 2% less and more volume (steps of 0.02 in ln V), and the shape and atoms relaxed, the pressure changes by +0.26 and −0.23 GPa, which is a bulk modulus of 12.2 GPa. Each 1% of volume changes a by −0.39%, b by 0.83% and c by 0.40%, and the angles too.", "The r²SCAN gap changes by −23 meV when squeezed and by +24 meV when stretched, so dE/d ln V is 1.18 eV and dE/dP is −96.7 meV per GPa.", "The least direct gap changes by −19 meV when squeezed and by +21 meV when stretched, so its dE/d ln V is 1.00 eV and its dE/dP is −81.7 meV per GPa.", "A slope of under 1 eV in the volume is within the method's error, so even its sign is unsure."]}, "run_times": {"this_property": ["r²SCAN relaxation in a fixed cell, 9 runs (20 atoms, 100 k-points): from 12 s (3 steps) to 31 s (4 steps) on 16 vCPUs, summing to 3.2 min.", "r²SCAN single point with band energies, 3 runs (20 atoms, 24 k-points, bands at 58 k-points): 14 to 18 s each on 16 vCPUs (Intel Xeon), summing to 47 s.", "Together these used 64 vCPU-minutes."]}}